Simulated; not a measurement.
{"formula": "MnWO4", "space_group": "P2/c", "property": "relaxed structure and ground state", "method": {"name": "r²SCAN0", "program": "dft", "in_general": "The crystal is relaxed with density functional theory in a plane-wave PAW code, using r²SCAN0, a hybrid of r²SCAN with a quarter of exact exchange, with spin. DFT starts from a learned potential's guess (PET-MAD or PET-OMat) where that lies near the starting structure, and from the starting structure too where the guess goes far. A few collinear magnetic orders are tried wherever a moment survives, and the relaxation keeps the starting symmetry unless such an order lowers it. All this is at 0 K, for perfectly ordered crystals, without zero-point energy, spin–orbit coupling, a Hubbard U or long-range dispersion forces. Here r²SCAN relaxes each crystal first and searches its magnetic orders. r²SCAN0 then relaxes it again on a coarser k-mesh, and its energy is corrected to the usual mesh by the change that r²SCAN shows between the two. In HSE06, where we tested it, that leaves an error of about 2 meV per atom in an insulator, and up to 20 in a metal. Where both functionals give a crystal no moments and a gap of over 0.15 eV, and r²SCAN shows that the coarser mesh displaces its structure, that is corrected in the same way."}, "values": {"volume_Å3_per_atom": 11.42, "density_g_per_cm3": 7.34, "formation_energy_eV_per_atom": -2.333, "band_gap_eV": 4.64, "least_direct_gap_eV": 4.74, "magnetic_order": "antiferromagnetic", "net_spin_moment_μB_per_formula_unit": 0.0, "largest_atomic_spin_moment_μB": 4.23}, "structure": {"cell": {"a": 4.808, "b": 5.743, "c": 4.962, "beta": 91.06}, "sites": [["Mn", "2e", 0, 0.1843, 0.25], ["W", "2f", 0.5, 0.6808, 0.25], ["O", "4g", 0.2501, 0.1269, 0.6059], ["O", "4g", 0.2906, 0.3977, 0.0563]], "relaxed_in": "r²SCAN0", "starting_structure": "a measured one from the Crystallography Open Database", "before_relaxation": {"space_group": "P2/c", "cell": {"a": 4.828, "b": 5.761, "c": 4.997, "beta": 91.14}, "sites": [["Mn", "2e", 0, 0.1849, 0.25], ["W", "2f", 0.5, 0.68, 0.25], ["O", "4g", 0.25, 0.125, 0.608], ["O", "4g", 0.289, 0.398, 0.059]]}}, "measured": ["Measured at an unlisted temperature: a = 4.828 Å, b = 5.761 Å, c = 4.997 Å and β = 91.14° (Zeitschrift für Kristallographie 207, 193, 1993; COD 9013908). The relaxed volume is 1.4% smaller. In the measured cell, the relaxed fractional coordinates put every atom within 0.02 Å of its measured place."], "notes_on_the_results": {"notes": ["Relaxed MnWO₄: space group P2/c, 12 atoms in the primitive cell, 11.42 Å³ per atom, 7.34 g/cm³", "Neighbours: Mn has 6 O (2 at 2.10, 2 at 2.14 and 2 at 2.28 Å) [MnO₆ octahedron, angles 77 to 109°]. W has 6 O (2 at 1.77, 2 at 1.89 and 2 at 2.13 Å) [WO₆ octahedron, uneven bonds, angles 73 to 103°]. O1 has 1 W at 1.77 Å and 2 Mn at 2.14 and 2.28 Å. O2 has 2 W at 1.89 and 2.13 Å and 1 Mn at 2.10 Å. The shortest W–W distance is 3.24 Å, Mn–Mn 3.26 Å and Mn–W 3.51 Å.", "Formation energy: −2.333 eV per atom, from antiferromagnetic δ-Mn (space group Im-3m, not its usual form), bcc W (space group Im-3m) and O₂ molecules.", "Magnetism: antiferromagnetic, with no net moment. Spins are parallel out to 4.39 Å, and opposed in all of the Mn–Mn pairs at 4.81 Å and in none at 4.96 Å. The spins form alternating (100) layers, 4.8 Å apart. The moments within atomic spheres, whose radii are about 0.4 of each atom's shortest bond and so grow with it, are Mn ±4.23 μB. r²SCAN searched the magnetic orders from 12 collinear starts, and its best with opposed spins was then relaxed in r²SCAN0, as were parallel spins. In r²SCAN0 it lies 7.2 meV per Mn below them. In r²SCAN itself, the best order with opposed spins lies 22 meV per Mn below parallel spins.", "r²SCAN had relaxed the crystal to 11.40 Å³ per atom.", "Band gap (r²SCAN0): 4.64 eV, indirect. The least direct gap is 4.74 eV. That is in the zone of the magnetic cell, which is twice as large as the crystal's primitive cell and folds its bands. On this structure r²SCAN's gap is 2.17 eV, and its least direct gap is 2.26 eV."]}, "run_times": {"this_calculation": ["r²SCAN single point, 17 runs (spin-polarised): from 13 s (12 atoms, 48 k-points, light settings) to 51 s (12 atoms, 48 k-points) on 4 vCPUs (Intel Xeon), summing to 7.3 min.", "r²SCAN single point, 9 runs (spin-polarised): from 6 s (24 atoms, 24 k-points, light settings) to 42 s (24 atoms, 150 k-points) on 16 vCPUs (Intel Xeon), summing to 3.4 min.", "r²SCAN relaxation, 2 runs (spin-polarised): 37 s (12 atoms, 72 k-points, 9 steps) and 2.3 min (24 atoms, 36 k-points, 5 steps) on 16 vCPUs (Intel Xeon).", "r²SCAN0 single point, 4 runs (spin-polarised): from 74 s (12 atoms, 48 k-points) to 8.7 min (24 atoms, 24 k-points) on 16 vCPUs (Intel Xeon), summing to 14 min.", "PBEsol+U single point, 2 runs (spin-polarised): 5 s (12 atoms, 3×3×3 k-mesh) and 23 s (24 atoms, 12 k-points) on 4 vCPUs (Intel Xeon).", "r²SCAN0 relaxation, 2 runs (spin-polarised, 8 steps): 6.4 min (12 atoms, 48 k-points) and 21 min (24 atoms, 24 k-points) on 16 vCPUs (Intel Xeon).", "r²SCAN single point with band energies, 4 runs (24 atoms, 144 k-points, spin-polarised): from 27 s (bands at 94 k-points) to 64 s (bands at 51 k-points) on 16 vCPUs, summing to 2.5 min.", "r²SCAN0 single point with band energies (24 atoms, 30 k-points, bands at 6 k-points, spin-polarised): 3.0 min on 16 vCPUs (AMD EPYC).", "Together these used 15 vCPU-hours."]}}